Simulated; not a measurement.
{"formula": "SrZn5", "space_group": "P6/mmm", "property": "pair of antisites", "of": {"defect": "Sr and Zn on each other's sites", "ends_as": "another defect, in which an exchanged atom lies far from the site that it was given", "charge": 0}, "method": {"name": "r²SCAN supercell, relaxed in a fixed cell", "program": "dft", "known_error": "It wasn't checked against measurement; in our tests larger cells changed it by up to 0.52 eV, and may change it by more where the two atoms aren't neighbours or leave their sites."}, "notes": ["Two nearby atoms of unlike elements, from among Sr and Zn, were exchanged in a supercell of 54 atoms that repeats every 9.5 Å, and all atoms were relaxed in the fixed cell.", "An element's sites are numbered in the order in which the structure lists them.", "The remaining notes are on the crystal's structure and ground state.", "A real form can lie above another if it is made at high pressure or temperature. DFT can also misrank two forms, as r²SCAN puts rutile above anatase, and hcp Co above bcc."], "caution": "Some of these results are doubtful; see the notes after them.", "values": {"energy_to_exchange_two_nearby_atoms_eV": 2.87}, "structure": {"cell": {"a": 5.476, "c": 4.2}, "sites": [["Sr", "1a", 0, 0, 0], ["Zn", "2c", "1/3", "2/3", 0], ["Zn", "3g", 0.5, 0, 0.5]], "relaxed_in": "r²SCAN", "starting_structure": "a calculated one from the Materials Project"}, "ground_state": {"method": "r²SCAN", "program": "dft", "energy_above_hull_meV_per_atom": 27, "magnetic_order": "none"}, "notes_on_the_results": {"notes": ["The cheapest pair that stays exchanged is Sr–Zn2 (5.19 Å), whose exchange takes 2.87 eV.", "The exchanged Zn ends 1.4 Å from the site that it was given, so the energy is that of what the swap turns into, and not of a plain pair of antisites. The distances that shorten by 0.4 Å or more, to under 3.6 Å, are 1 Sr–Zn from 4.20 to 3.10 Å, 6 Zn–Zn from 3.16 to 2.56 Å, 1 Sr–Zn from 4.20 to 3.41 Å, 4 Zn–Zn from 3.45 to 2.71 Å and 2 Zn–Zn from 3.45 to 2.99 Å. In all, 3 Zn and 1 Sr move by 0.7 to 1.4 Å.", "A learned potential (PET-OMat) gave DFT its first guesses. It also pushed the atoms around this pair to look for other minima, and the lowest that it reached in that way led DFT to the form that counts. Also relaxed: Sr–Zn2 (5.19 Å) from its first guess, 0.11 eV higher; Sr–Zn1 (5.26 Å), 0.73 eV higher. Part of that comparison is only on the relaxation's coarser k-points. Sr–Zn1 (3.16 Å) and Sr–Zn2 (3.45 Å) don't count, since on relaxing one of the two atoms goes back to its own site. But the exchange of Sr–Zn2 (3.45 Å) then leaves another defect, with an atom of Zn 2.5 Å from the nearest Zn site. That takes only about 2.2 eV, on the relaxation's k-points and with no further check, so the crystal may disorder more easily than its swap suggests.", "The remaining notes are on the crystal's structure and ground state.", "The crystal lies 27 meV per atom above another structure of this formula, a measured one (COD 2310336) in space group Pnma."]}, "run_times": {"this_property": ["The learned potential PET-OMat, relaxations of a supercell with an antisite pair, 2 runs (54 atoms, 2 defect positions): 26 to 46 s each on 16 vCPUs.", "r²SCAN relaxation in a fixed cell, 6 runs (54 atoms, 3×3×3 k-mesh): from 69 s (5 steps) to 4.8 min (16 steps) on 16 vCPUs (Intel Xeon), summing to 15 min.", "r²SCAN single point, 2 runs (6 atoms): 9 s (243 k-points) and 11 s (1,620 k-points) on 4 vCPUs.", "r²SCAN single point, 2 runs (54 atoms, 180 k-points): 3.6 to 5.8 min each on 16 vCPUs (Intel Xeon).", "Together these used 6.9 vCPU-hours.", "Its runs, timed or not, include those on the perfect crystal."]}}